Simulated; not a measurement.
{"subject": "A step of wet etching: the Si–Si bond of Si(OH)₂F–SiH₃, attacked in water by HF₂⁻, with 3 further water molecules", "context": "The cluster is a free molecule that stands for one site of silicon, with no lattice to hold it. The etchant is met in buffered and dilute HF. Clusters and etchants are crossed systematically, so this needn't be a workable etch, and one step's rate isn't a film's etch rate.", "cluster_smiles": "O[Si:1](O)(F)[SiH3:2]", "etchant_smiles": "[F-:3].F", "numbered_atoms": "1 is the centre, 2 leaves it, and 3 or an atom like it attacks. Protons on N, O, S and halogens are free to move, so the names are of the starting forms.", "total_charge": -1, "method": {"search": "A learned potential (OrbMol-v2), with a correction for the solvent that we fitted to DFT, searched at random for the complexes, intermediates and saddles, with protons passing directly or by way of the other molecules. It kept only paths on which the named etchant breaks the named bond, though a water may bind the centre too, and which leave the cluster's other bonds whole. So an attack by another of the molecules, on another bond or on a capping group may be faster. Most of that search ran on a quicker network that we taught to copy the potential, which then refined the lowest. All structures are closed shells, so no path by way of radicals, or of the solid's own electrons and holes, was searched.", "structures_and_vibrations": "B3LYP-D4 in PySCF, in a C-PCM continuum of water with SMD's radii (but at least 2 Å for metals), then converged the lowest candidates, followed each saddle downhill to both its ends by relaxations in short steps, and gave the vibrations, by differences of its forces. Its basis is def2-SVP on H to F, and def2-TZVP on heavier atoms without the main groups' f functions, with diffuse functions on N, chalcogens and halogens. Every structure, vibration and energy here is from DFT or beyond. ", "energies": "Final energies are single points by PySCF, in the def2-TZVPD basis with density fitting, in SMD's continuum of water at 25 °C, with SMD18's radii for Br and I and at least 2 Å for each metal. Elements past Kr have def2's scalar-relativistic core potentials, and there is no other relativity, no spin–orbit coupling and no counterpoise correction. The second continuum is C-PCM, with 1.2 times the van der Waals radii (1.32 Å for H, and at least 2.4 Å for metals) and no surface tensions. The values in a vacuum are on the same structures. There most ions with two or more negative charges don't bind their last electrons, which only the basis holds in. CCSD(T) is a composite estimate of its basis limit in a vacuum, with ωB97M-V's solvation energy added: Hartree–Fock in quadruple zeta, MP2's correlation extrapolated from triple and quadruple zeta (both by PySCF), and Psi4's DLPNO-CCSD(T) less its local MP2 in triple zeta, with its normal cut-offs, but for a tight one on pairs and looser ones on triples. The bases are jun-cc-pV(n+d)Z for H, B to F and Al to Cl, cc-pwCVnZ for the d block, and aug-cc-pwCVnZ less its highest diffuse shell for the heavier p block, with core potentials from Cu on. The d block's outer cores and the heavier p block's d shells are correlated, and other cores are frozen. On 14 small reactions of ours, the local approximation was 0.014 eV (0.6% of their mean size) from canonical CCSD(T) on average, and at most 0.04 eV (3%), and bound every complex a little too weakly.", "charges_and_bond_orders": "Charges, Wiberg's bond orders (both in intrinsic atomic orbitals) and frontier levels are ωB97M-V's in SMD. Atoms are numbered by their lines in that point's own structure, and angles are in degrees.", "free_energies": "A free energy adds to each method's energy the zero-point and thermal terms of a rigid rotor and harmonic oscillator, with Grimme's free-rotor entropy for soft modes, at 1 mol/L. Each state is the lowest arrangement that was found for it, with no symmetry number or entropy of conformers, so values are for one bond. Changes of conformer and of hydrogen bonds, the moves of protons away from an intermediate's centre or within the reactants' and products' complexes, and a metal's uptake of water are all taken to be fast.", "barriers_and_rates": "The barrier is the largest rise in free energy along the path, from the separate reactants, their complex, or any intermediate that is reached before that rise's top. B3LYP-D4, with estimated thermal terms, judges which minima off the path are so reached. But where such a minimum seemed deep enough to raise the barrier, and its way in lay within about 30 kJ/mol of that top, ωB97M-V at 25 °C settles it for all methods. Every method's barrier is along the path that is lowest by ωB97M-V, which needn't be its own lowest. Rates are Eyring's, with no tunnelling or recrossing. The continuum is that of pure water at 25 °C at every temperature, which is a rough stand-in for a hot or concentrated bath, and its own entropy is counted in the energy. Bringing molecules together costs a gas's entropy here, so a barrier from the separate reactants probably grows too fast with temperature, by roughly 15 kJ/mol in 100 K, and these rates give no reliable activation energy."}, "known_errors": "These calculations missed their check against measurements, in every method. On 31 measured rates of molecules in water, ωB97M-V's barriers are 13 kJ/mol (17%) off on average, which is over a hundredfold in rate. It orders 49 of 53 clearly different pairs of molecules' rates rightly, but its differences are about as far off as the measured ones are large. Against 19 etch rates of Si, Ge and their compounds, each taken as one site's barrier, it's 27 kJ/mol (30%) off, and orders only 16 of 21 clear pairs rightly, so it doesn't predict selectivities. Its 22 activation energies are 30 kJ/mol (51%) too low on average. No molecule tested an oxidation, fluoride's attack on Si, or any bond of Si or Ge but Si–O, and nothing tested HfO₂, ZrO₂, a low-k film or any III–V compound but AlN. For Si–Si and Si–H bonds, ωB97M-V's barriers are 4 kJ/mol (5%) off on average against five etch rates of silicon, in baths with no oxidant. In our own tests, three new searches in place of the one, with an earlier and less thorough way of following them up, moved 102 barriers by 4 kJ/mol (6%) on average, 13 of them by over 10, and by at most 26. Converging and vibrating the structures again in a triple-zeta basis on every atom moved 21 smaller cases' barriers by 1.2 kJ/mol (1.4%) on average, and by at most 4. The forces leave out the grid's response. Adding it, on a finer grid, moved 34 structures' free energies by 0.3 kJ/mol on average (0.4% of a typical barrier), and by at most 3.", "separate_reactants": {"about": "The zero of every level is the cluster alone at 1 mol/L, and the etchant together with its waters at 1 mol/L, each in the continuum. The etchant's waters are arranged as in a further search, for forms with fewer hydrogen bonds, whose softer vibrations lower the free energy. ", "cluster": {"centre": "Si2", "centre's_charge": 1.6, "centre's_neighbours": [{"atoms": "Si2–Si5", "group": "SiH₃, which leaves", "length_ang": 2.335, "bond_order": 0.92, "charge": 0.32}, {"atoms": "Si2–O1", "group": "OH", "length_ang": 1.631, "bond_order": 0.79, "charge": -0.91, "hydrogen_bonds_accepted": 0, "angle_from_the_leaving_atom": 110}, {"atoms": "Si2–O3", "group": "OH", "length_ang": 1.639, "bond_order": 0.76, "charge": -0.91, "hydrogen_bonds_accepted": 0, "angle_from_the_leaving_atom": 116}, {"atoms": "Si2–F4", "group": "F", "length_ang": 1.628, "bond_order": 0.6, "charge": -0.59, "hydrogen_bonds_accepted": 0, "angle_from_the_leaving_atom": 108}], "highest_filled_eV": -10.541, "lowest_empty_eV": 0.741}, "etchant_with_its_waters": {"molecules": "HF₂⁻ + 3 H₂O", "highest_filled_eV": -11.33, "imaginary_modes_counted_as_real_per_cm": ["52i"]}}, "mechanism": "associative: the centre takes a new group, and the bond breaks afterwards", "lowest_path_found": [{"point": "the reactants' complex", "molecules": "Si₂H₅O₂F + HF₂⁻ + 3 H₂O", "free_energy_at_25_C_kJ_per_mol": {"ωB97M-V": 19.8, "PBE0-D3(BJ)": 13.0, "r²SCAN-D4": 6.2, "LC-ωPBE-D3(BJ)": 24.6, "CCSD(T)": 25.5, "ωB97M-V in C-PCM": 12.9}, "energy_without_thermal_terms_by_ωB97M-V_kJ_per_mol": -58.2, "centre": "Si2", "centre's_charge": 1.59, "centre's_neighbours": [{"atoms": "Si2–Si5", "group": "SiH₃, which leaves", "length_ang": 2.337, "bond_order": 0.91, "charge": 0.3}, {"atoms": "Si2–O1", "group": "OH", "length_ang": 1.63, "bond_order": 0.79, "charge": -0.94, "hydrogen_bonds_accepted": 0, "angle_from_the_leaving_atom": 114}, {"atoms": "Si2–O3", "group": "OH", "length_ang": 1.632, "bond_order": 0.79, "charge": -0.92, "hydrogen_bonds_accepted": 1, "angle_from_the_leaving_atom": 110}, {"atoms": "Si2–F4", "group": "F", "length_ang": 1.629, "bond_order": 0.6, "charge": -0.6, "hydrogen_bonds_accepted": 0, "angle_from_the_leaving_atom": 107}]}, {"point": "saddle 1", "what": "Between the two ends of its descents, Si2–F7 forms.", "unstable_mode_per_cm": "114i", "that_mode_mostly_changes": ["Si2–F7"], "free_energy_at_25_C_kJ_per_mol": {"ωB97M-V": 32.5, "PBE0-D3(BJ)": 33.1, "r²SCAN-D4": 22.3, "LC-ωPBE-D3(BJ)": 40.0, "CCSD(T)": 42.0, "ωB97M-V in C-PCM": 30.6}, "energy_without_thermal_terms_by_ωB97M-V_kJ_per_mol": -46.3, "centre": "Si2", "centre's_charge": 1.59, "centre's_neighbours": [{"atoms": "Si2–Si5", "group": "SiH₃, which leaves", "length_ang": 2.332, "bond_order": 0.9, "charge": 0.3}, {"atoms": "Si2–O1", "group": "OH", "length_ang": 1.635, "bond_order": 0.78, "charge": -0.94, "hydrogen_bonds_accepted": 0, "angle_from_the_leaving_atom": 118}, {"atoms": "Si2–O3", "group": "OH", "length_ang": 1.657, "bond_order": 0.73, "charge": -0.92, "hydrogen_bonds_accepted": 0, "angle_from_the_leaving_atom": 117}, {"atoms": "Si2–F4", "group": "F", "length_ang": 1.655, "bond_order": 0.55, "charge": -0.63, "hydrogen_bonds_accepted": 0, "angle_from_the_leaving_atom": 102}, {"atoms": "Si2–F7", "group": "F", "length_ang": 2.345, "bond_order": 0.16, "charge": -0.66, "hydrogen_bonds_accepted": 2, "angle_from_the_leaving_atom": 76}]}, {"point": "intermediate 1", "what": "an adduct", "molecules": "Si₂H₅O₂F₂⁻ + HF + 3 H₂O", "free_energy_at_25_C_kJ_per_mol": {"ωB97M-V": 17.7, "PBE0-D3(BJ)": 18.3, "r²SCAN-D4": 8.1, "LC-ωPBE-D3(BJ)": 25.2, "CCSD(T)": 25.7, "ωB97M-V in C-PCM": 10.7}, "energy_without_thermal_terms_by_ωB97M-V_kJ_per_mol": -64.2, "centre": "Si2", "centre's_charge": 1.6, "centre's_neighbours": [{"atoms": "Si2–Si5", "group": "SiH₃, which leaves", "length_ang": 2.352, "bond_order": 0.87, "charge": 0.27}, {"atoms": "Si2–O1", "group": "OH", "length_ang": 1.684, "bond_order": 0.69, "charge": -0.89, "hydrogen_bonds_accepted": 1, "angle_from_the_leaving_atom": 121}, {"atoms": "Si2–O3", "group": "OH", "length_ang": 1.698, "bond_order": 0.67, "charge": -0.88, "hydrogen_bonds_accepted": 1, "angle_from_the_leaving_atom": 122}, {"atoms": "Si2–F4", "group": "F", "length_ang": 1.731, "bond_order": 0.46, "charge": -0.67, "hydrogen_bonds_accepted": 0, "angle_from_the_leaving_atom": 88}, {"atoms": "Si2–F6", "group": "F", "length_ang": 1.75, "bond_order": 0.46, "charge": -0.67, "hydrogen_bonds_accepted": 0, "angle_from_the_leaving_atom": 92}]}, {"point": "saddle 2", "what": "Between the two ends of its descents, Si2–Si5 breaks.", "unstable_mode_per_cm": "172i", "that_mode_mostly_changes": ["Si2–Si5"], "free_energy_at_25_C_kJ_per_mol": {"ωB97M-V": 72.1, "PBE0-D3(BJ)": 73.2, "r²SCAN-D4": 66.3, "LC-ωPBE-D3(BJ)": 97.1, "CCSD(T)": 81.3, "ωB97M-V in C-PCM": 63.6}, "energy_without_thermal_terms_by_ωB97M-V_kJ_per_mol": 0.9, "centre": "Si2", "centre's_charge": 1.97, "centre's_neighbours": [{"atoms": "Si2–Si5", "group": "SiH₃, which leaves", "length_ang": 3.213, "bond_order": 0.22, "charge": -0.26}, {"atoms": "Si2–O1", "group": "OH", "length_ang": 1.617, "bond_order": 0.78, "charge": -0.9, "hydrogen_bonds_accepted": 1, "angle_from_the_leaving_atom": 85}, {"atoms": "Si2–O3", "group": "OH", "length_ang": 1.633, "bond_order": 0.77, "charge": -0.92, "hydrogen_bonds_accepted": 0, "angle_from_the_leaving_atom": 79}, {"atoms": "Si2–F4", "group": "F", "length_ang": 1.612, "bond_order": 0.61, "charge": -0.58, "hydrogen_bonds_accepted": 0, "angle_from_the_leaving_atom": 78}, {"atoms": "Si2–F6", "group": "F", "length_ang": 1.627, "bond_order": 0.59, "charge": -0.61, "hydrogen_bonds_accepted": 0, "angle_from_the_leaving_atom": 175}]}, {"point": "intermediate 2", "what": "an intermediate with the bond broken and a new group on the centre", "molecules": "SiH₂O₂F₂ + SiH₃⁻ + HF + 3 H₂O", "free_energy_at_25_C_kJ_per_mol": {"ωB97M-V": 47.9, "PBE0-D3(BJ)": 43.7, "r²SCAN-D4": 31.5, "LC-ωPBE-D3(BJ)": 71.5, "CCSD(T)": 54.1, "ωB97M-V in C-PCM": 39.8}, "energy_without_thermal_terms_by_ωB97M-V_kJ_per_mol": -23.0, "centre": "Si2", "centre's_charge": 2.05, "centre's_neighbours": [{"atoms": "Si2–Si5", "group": "SiH₃, which leaves", "length_ang": 4.107, "bond_order": 0, "charge": -0.23}, {"atoms": "Si2–O1", "group": "OH", "length_ang": 1.612, "bond_order": 0.79, "charge": -0.92, "hydrogen_bonds_accepted": 1, "angle_from_the_leaving_atom": 47}, {"atoms": "Si2–O3", "group": "OH", "length_ang": 1.602, "bond_order": 0.83, "charge": -0.94, "hydrogen_bonds_accepted": 0, "angle_from_the_leaving_atom": 101}, {"atoms": "Si2–F4", "group": "F", "length_ang": 1.602, "bond_order": 0.63, "charge": -0.58, "hydrogen_bonds_accepted": 0, "angle_from_the_leaving_atom": 77}, {"atoms": "Si2–F6", "group": "F", "length_ang": 1.605, "bond_order": 0.63, "charge": -0.58, "hydrogen_bonds_accepted": 0, "angle_from_the_leaving_atom": 146}]}, {"point": "saddle 3", "what": "Between the two ends of its descents, H12 moves from O3 to Si5.", "unstable_mode_per_cm": "760i", "that_mode_mostly_changes": ["Si5–H12", "O3–H12"], "free_energy_at_25_C_kJ_per_mol": {"ωB97M-V": 46.2, "PBE0-D3(BJ)": 40.4, "r²SCAN-D4": 27.4, "LC-ωPBE-D3(BJ)": 67.0, "CCSD(T)": 55.2, "ωB97M-V in C-PCM": 42.2}, "energy_without_thermal_terms_by_ωB97M-V_kJ_per_mol": -12.5, "note": "By ωB97M-V, with the thermal terms, it lies under a neighbouring minimum, and so is no barrier from that side.", "centre": "Si2", "centre's_charge": 2.03, "centre's_neighbours": [{"atoms": "Si2–Si5", "group": "SiH₃, which leaves", "length_ang": 4.121, "bond_order": 0, "charge": -0.07}, {"atoms": "Si2–O1", "group": "OH", "length_ang": 1.618, "bond_order": 0.77, "charge": -0.92, "hydrogen_bonds_accepted": 1, "angle_from_the_leaving_atom": 82}, {"atoms": "Si2–O3", "group": "OH", "length_ang": 1.586, "bond_order": 0.91, "charge": -1.0, "hydrogen_bonds_accepted": 0, "angle_from_the_leaving_atom": 40}, {"atoms": "Si2–F4", "group": "F", "length_ang": 1.612, "bond_order": 0.61, "charge": -0.59, "hydrogen_bonds_accepted": 0, "angle_from_the_leaving_atom": 109}, {"atoms": "Si2–F6", "group": "F", "length_ang": 1.612, "bond_order": 0.62, "charge": -0.59, "hydrogen_bonds_accepted": 0, "angle_from_the_leaving_atom": 143}], "other_changing_bonds": [{"atoms": "O3–H12", "length_ang": 1.157, "bond_order": 0.46}, {"atoms": "Si5–H12", "length_ang": 1.921, "bond_order": 0.45}]}, {"point": "the products' complex", "molecules": "SiH₂O₂F₃⁻ + SiH₄ + 3 H₂O", "free_energy_at_25_C_kJ_per_mol": {"ωB97M-V": -119.4, "PBE0-D3(BJ)": -93.0, "r²SCAN-D4": -115.8, "LC-ωPBE-D3(BJ)": -98.2, "CCSD(T)": -116.4, "ωB97M-V in C-PCM": -123.3}, "energy_without_thermal_terms_by_ωB97M-V_kJ_per_mol": -194.8, "centre": "Si2", "centre's_charge": 1.99, "centre's_neighbours": [{"atoms": "Si2–Si5", "group": "SiH₄, which leaves", "length_ang": 4.304, "bond_order": 0, "charge": 0.57}, {"atoms": "Si2–O1", "group": "OH", "length_ang": 1.656, "bond_order": 0.73, "charge": -0.95, "hydrogen_bonds_accepted": 0}, {"atoms": "Si2–O3", "group": "OH", "length_ang": 1.684, "bond_order": 0.66, "charge": -0.89, "hydrogen_bonds_accepted": 1}, {"atoms": "Si2–F4", "group": "F", "length_ang": 1.707, "bond_order": 0.49, "charge": -0.66, "hydrogen_bonds_accepted": 0}, {"atoms": "Si2–F6", "group": "F", "length_ang": 1.65, "bond_order": 0.58, "charge": -0.61, "hydrogen_bonds_accepted": 0}, {"atoms": "Si2–F7", "group": "F", "length_ang": 1.712, "bond_order": 0.49, "charge": -0.66, "hydrogen_bonds_accepted": 0}]}], "barrier": {"at_25_C_kJ_per_mol": {"ωB97M-V": 72.1, "PBE0-D3(BJ)": 73.2, "r²SCAN-D4": 66.3, "LC-ωPBE-D3(BJ)": 97.1, "CCSD(T)": 81.3, "ωB97M-V in C-PCM": 63.6}, "range_over_the_methods_kJ_per_mol": 33.5, "that_range_as_percent_of_ωB97M-V's_barrier": 46, "by_ωB97M-V_it_runs": "from the separate reactants to saddle 2", "its_parts_by_ωB97M-V_kJ_per_mol": {"energy_in_a_vacuum": -58.5, "the_continuum": 59.4, "zero_point_energy": 9.9, "thermal_enthalpy": -6.5, "minus_T_times_entropy": 67.8}, "the_same_rise_by_the_structures'_B3LYP-D4_kJ_per_mol": 94.8}, "rates": [{"celsius": 25, "barrier_by_ωB97M-V_kJ_per_mol": 72.1, "log10_of_the_rate_per_second_with_1_mol_per_L_of_etchant": {"ωB97M-V": 0.2, "PBE0-D3(BJ)": 0.0, "r²SCAN-D4": 1.2, "LC-ωPBE-D3(BJ)": -4.2, "CCSD(T)": -1.4, "ωB97M-V in C-PCM": 1.6}, "log10_of_the_dilute_rate_constant_from_the_separate_reactants_by_ωB97M-V_L_per_mol_s": 0.2}, {"celsius": 80, "barrier_by_ωB97M-V_kJ_per_mol": 84.1, "log10_of_the_rate_per_second_with_1_mol_per_L_of_etchant": {"ωB97M-V": 0.4, "PBE0-D3(BJ)": 0.2, "r²SCAN-D4": 1.3, "LC-ωPBE-D3(BJ)": -3.3, "CCSD(T)": -0.9, "ωB97M-V in C-PCM": 1.7}}], "net_reaction": {"about": "That bond's reaction with the neutral reagent, between separate molecules in the continuum with no explicit water, each at 1 mol/L but for water, which is pure. Against eight measured equilibria, ωB97M-V's net reactions are 28 kJ/mol (109%) too favourable for the four in which HF replaces a borate's OH, and 6 (47%) off on average for the rest. Against the NBS tables (Wagman et al., J. Phys. Chem. Ref. Data 11, Suppl. 2, 1982), ωB97M-V in SMD hydrates a lone HF 14 kJ/mol (43%) too weakly, and a water 4 kJ/mol (16%) too strongly, which by itself makes the side with HF too high.", "smiles": "F + O[Si](O)(F)[SiH3] >> O[Si](O)(F)F + [SiH4]", "free_energy_at_25_C_kJ_per_mol": {"ωB97M-V": -156.8, "PBE0-D3(BJ)": -136.9, "r²SCAN-D4": -155.6, "LC-ωPBE-D3(BJ)": -141.6, "CCSD(T)": -155.2, "ωB97M-V in C-PCM": -158.4}, "energy_without_thermal_terms_by_ωB97M-V_kJ_per_mol": -149.8}, "other_saddles_or_held_points": {"about": "These are the structures' own B3LYP-D4 energies, with no thermal terms, above the reactants' complex. None is on the paths above.", "list": [{"between": ["an adduct", "an adduct"], "is_a_saddle": true, "energy_kJ_per_mol": 68.3, "changing_bonds_ang": ["Si–F 2.48"]}, {"between": ["the products' complex", "an intermediate with the bond broken and a new group on the centre"], "is_a_saddle": true, "energy_kJ_per_mol": 70.1, "changing_bonds_ang": ["O–H 1.15", "Si–H 2.04", "O–H 1.27", "O–H 1.10"]}, {"between": ["intermediate 1", "a side reaction's product"], "is_a_saddle": true, "energy_kJ_per_mol": 75.0, "changing_bonds_ang": ["O–H 1.54", "Si–F 2.21", "F–H 1.33", "O–H 1.08", "O–H 1.03"]}, {"between": ["intermediate 1", "an adduct"], "is_a_saddle": true, "energy_kJ_per_mol": 76.5, "changing_bonds_ang": ["O–H 1.03", "Si–F 2.64", "F–H 1.42", "O–H 1.04", "O–H 1.54"]}, {"between": ["the reactants' complex", "a side reaction's product"], "is_a_saddle": true, "energy_kJ_per_mol": 78.8, "changing_bonds_ang": ["Si–F 3.64"]}, {"between": ["an intermediate with the bond broken and a new group on the centre", "an adduct"], "is_a_saddle": true, "energy_kJ_per_mol": 96.4, "changing_bonds_ang": ["Si–Si 3.17"]}, {"between": ["the products' complex", "a side reaction's product"], "is_a_saddle": true, "energy_kJ_per_mol": 100.7, "changing_bonds_ang": ["O–Si 1.84", "Si–Si 3.24", "Si–H 2.34"]}]}, "starts_in_the_search": 7625, "series": ["Si–SiH₃, with OH or F on the centre, in which what changes is the number of F groups on the centre", "Si(OH)₂F–SiH₃ with each etchant"], "structures_ang": {"the separate cluster": ["O 0.331 1.494 -1.264", "Si 0.464 0.542 0.054", "O 1.952 -0.144 0.024", "F 0.404 1.480 1.383", "Si -1.332 -0.949 0.129", "H 1.057 2.082 -1.532", "H 2.245 -0.704 0.761", "H -2.608 -0.197 0.234", "H -1.338 -1.775 -1.104", "H -1.175 -1.828 1.315"], "the reactants' complex": ["O 1.208 -2.061 -0.714", "Si -0.358 -1.780 -1.070", "O -1.123 -0.960 0.115", "F -1.017 -3.266 -1.183", "Si -0.697 -0.714 -3.122", "F 2.312 -0.316 0.849", "F 1.884 1.735 -0.135", "O 0.124 -0.659 2.414", "O -0.866 1.905 0.035", "O -0.898 1.892 2.801", "H 1.690 -1.408 -0.130", "H -0.705 -0.912 1.035", "H -2.145 -0.484 -3.362", "H 0.004 0.595 -3.112", "H -0.151 -1.545 -4.226", "H 2.095 0.810 0.314", "H 1.001 -0.511 1.992", "H -0.187 0.242 2.670", "H -1.100 0.957 -0.027", "H 0.106 1.910 -0.096", "H -0.264 2.548 3.130", "H -0.915 2.021 1.821"], "saddle 1": ["O 1.616 1.295 -0.183", "Si 0.313 1.835 -1.010", "O 0.134 1.281 -2.561", "F 0.884 3.340 -1.396", "Si -1.628 2.330 0.184", "F 0.866 -1.919 2.689", "F -0.665 -0.257 -0.603", "O 0.705 -2.274 -1.558", "O -1.202 -1.335 1.623", "O 2.343 -1.243 0.426", "H -0.999 -0.877 0.743", "H 1.860 -1.756 -0.263", "H -1.778 3.794 0.421", "H -1.628 1.670 1.516", "H -2.836 1.882 -0.559", "H 1.758 0.341 0.051", "H 0.242 -3.100 -1.355", "H -0.276 0.403 -2.592", "H -0.035 -1.657 2.251", "H -1.698 -0.691 2.153", "H 0.101 -1.550 -1.246", "H 1.924 -1.512 1.268"], "intermediate 1": ["O -0.898 0.617 0.069", "Si -0.529 -0.860 0.788", "O 0.948 -1.575 0.351", "F -1.268 -1.674 -0.549", "Si -2.055 -1.951 2.207", "F 0.249 -0.064 2.139", "F 1.358 3.028 -1.723", "O 0.257 3.029 0.814", "O 0.188 1.049 -2.343", "O 1.809 -1.109 -2.204", "H -0.521 1.415 0.507", "H 1.671 -1.336 0.950", "H -3.463 -1.687 1.788", "H -1.879 -3.433 2.137", "H -1.965 -1.584 3.649", "H 0.865 2.141 -2.030", "H 0.729 3.118 -0.042", "H 0.959 2.956 1.479", "H 0.814 0.277 -2.410", "H -0.327 0.857 -1.510", "H 1.512 -1.365 -1.294", "H 1.546 -1.848 -2.774"], "saddle 2": ["O -0.447 -1.118 -0.090", "Si -1.835 -1.060 -0.917", "O -3.283 -1.388 -0.237", "F -1.850 0.042 -2.094", "Si -2.364 1.669 0.694", "F -1.664 -2.392 -1.834", "F 2.640 1.506 0.933", "O 1.928 -1.970 -1.165", "O 0.430 0.271 1.954", "O 3.443 0.194 -0.912", "H -0.199 -0.530 0.686", "H -3.533 -0.623 0.323", "H -3.555 2.617 0.749", "H -1.394 2.597 -0.023", "H -1.849 1.919 2.115", "H 2.258 -2.717 -0.642", "H 2.978 0.953 0.128", "H 1.056 -1.738 -0.765", "H 1.208 0.776 1.630", "H -0.217 0.942 2.235", "H 3.367 0.681 -1.748", "H 2.882 -0.631 -1.020"], "intermediate 2": ["O 1.110 -0.560 1.085", "Si 0.340 -1.948 1.365", "O -0.841 -2.341 0.356", "F -0.280 -1.989 2.842", "Si -0.558 1.984 2.134", "F 1.471 -3.087 1.383", "F -2.063 0.777 -2.197", "O 1.738 -0.176 -1.613", "O -0.106 1.806 -1.253", "O -0.622 -1.609 -2.147", "H 0.595 0.320 1.266", "H -0.779 -2.078 -0.620", "H -1.451 3.118 1.657", "H 0.281 2.759 3.135", "H -1.528 1.324 3.100", "H 2.653 -0.102 -1.924", "H -1.239 1.241 -1.779", "H 1.782 -0.348 -0.648", "H -0.163 1.763 -0.262", "H 0.635 1.189 -1.477", "H 0.265 -1.187 -2.147", "H -1.239 -0.857 -2.257"], "saddle 3": ["O 0.399 -1.945 -0.036", "Si -0.890 -2.198 -0.981", "O -2.205 -1.371 -0.663", "F -0.355 -1.962 -2.484", "Si -2.039 1.412 0.639", "F -1.221 -3.776 -0.986", "F 2.656 0.647 1.554", "O 0.659 1.614 -1.964", "O 0.392 -0.747 2.300", "O 2.328 -0.086 -0.700", "H 0.314 -1.527 0.878", "H -2.154 -0.316 -0.192", "H -1.455 1.426 2.043", "H -3.252 2.288 0.862", "H -1.111 2.436 0.002", "H 1.051 2.450 -2.264", "H 2.534 0.354 0.557", "H -0.019 1.879 -1.313", "H -0.330 -0.093 2.323", "H 1.204 -0.208 2.184", "H 1.767 0.581 -1.181", "H 1.728 -0.859 -0.581"], "the products' complex": ["O 0.282 -0.811 -2.033", "Si 1.510 0.225 -1.634", "O 1.333 1.479 -0.524", "F 2.051 -0.758 -0.347", "Si -2.310 1.511 -0.124", "F 2.978 0.021 -2.361", "F 1.063 1.268 -2.916", "O 0.820 0.855 2.082", "O -0.418 -2.839 -0.299", "O -0.390 -1.601 2.145", "H 0.125 -1.556 -1.408", "H 0.996 2.303 -0.903", "H -1.673 2.367 0.907", "H -3.782 1.701 -0.068", "H -1.991 0.089 0.139", "H -1.820 1.900 -1.467", "H 1.004 1.110 1.143", "H 0.213 1.534 2.410", "H 0.106 -2.110 2.803", "H -0.382 -2.417 0.596", "H 0.053 -0.714 2.120", "H 0.231 -3.558 -0.262"]}, "run_times": ["search by a learned potential (OrbMol-v2) plus a model of solvation, 2 runs (12 to 22 atoms): 333 to 1,147 s each on 16 vCPUs (AMD EPYC).", "convergence of saddles, with the descents to their ends, by B3LYP-D4 in C-PCM water, in PySCF, 10 runs (22 atoms): 244 to 1,187 s each on 8 vCPUs (AMD EPYC, Intel Xeon).", "relaxation of the lowest candidates by B3LYP-D4 in C-PCM water, in PySCF, 4 runs (22 atoms): 256 to 415 s each on 8 vCPUs (AMD EPYC).", "vibrations by B3LYP-D4 in C-PCM water, in PySCF, 7 runs (22 atoms): 382 to 619 s each on 16 vCPUs (AMD EPYC, Intel Xeon).", "def2-TZVPD single points in PySCF, in four functionals in SMD water, and in ωB97M-V also in C-PCM and a vacuum, 16 runs (2 to 22 atoms): 11 to 768 s each on 4 vCPUs (AMD EPYC, Intel Xeon).", "search by a learned potential (OrbMol-v2) plus a model of solvation, 4 runs (2 to 10 atoms): 11 to 263 s each on 4 vCPUs (AMD EPYC).", "relaxation of the lowest candidates by B3LYP-D4 in C-PCM water, in PySCF, 5 runs (2 to 12 atoms): 12 to 106 s each on 4 vCPUs (AMD EPYC).", "vibrations by B3LYP-D4 in C-PCM water, in PySCF, 5 runs (2 to 12 atoms): 7 to 189 s each on 4 vCPUs (AMD EPYC)."]}